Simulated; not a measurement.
{"formula": "NdBO3", "space_group": "Pnma", "property": "Bader charges", "method": {"name": "r²SCAN, with Bader's analysis of the density", "program": "our DFT code", "known_error": "In our tests on ten compounds of lanthanides with 4f in the core, our DFT code's charge on the lanthanide was 0.03 to 0.08 e higher than VASP's, and no other element's differed by more."}, "notes": ["A Bader charge is not an oxidation state: in a salt it's usually smaller, and in an alloy it also counts how the atoms share the space.", "Our own script averages the atoms' charges, and gives any maximum of the density on a bond between two like atoms of a non-metal or metalloid to those atoms.", "The remaining notes are on the crystal's structure and ground state.", "Nd is calculated as trivalent, with its 4f electrons held in the core, so their moment and levels are left out. Its PAW file is pslibrary's, regenerated with an added f projector that was set by agreement with VASP.", "The gap in r²SCAN is usually too narrow, but the 4f levels that are left out, above all Pr's and Tb's, can really lie inside a wide gap, and make the real one narrower still."], "structure": {"cell": {"a": 5.744, "b": 5.048, "c": 8.1}, "sites": [["Nd", "4c", 0.2422, 0.25, 0.0848], ["B", "4c", 0.0832, 0.25, 0.7377], ["O", "4c", 0.099, 0.25, 0.5696], ["O", "8d", 0.0876, 0.0157, 0.8235]], "relaxed_in": "r²SCAN", "starting_structure": "a measured one from the Crystallography Open Database"}, "values": {"mean_charges_e": {"Nd": 2.31, "B": 2.4, "O": -1.57}, "mean_basin_volumes_Å3": {"Nd": 16.0, "B": 1.4, "O": 13.8}}, "ground_state": {"method": "r²SCAN", "program": "our DFT code", "energy_above_hull_meV_per_atom": 0, "magnetic_order_without_4f_moments": "none"}, "run_times": {"this_property": ["Our DFT code, r²SCAN single point with Bader charges (20 atoms, 180 k-points): 50 s on 4 vCPUs (AMD EPYC)."]}}